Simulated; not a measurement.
{"formula": "RbF", "space_group": "Fm-3m", "property": "the elastic constants, and the bulk, shear and Young's moduli", "method": {"name": "small strains, starting from the crystal as relaxed in LDA", "program": "our DFT code", "run_in": "LDA", "as_run": ["Our DFT code strained the relaxed crystal, in LDA."], "in_general": "The cell is strained slightly along each independent direction, its atoms are relaxed, and the elastic constants are read from the stresses, in the ground state's own method and magnetic order. The moduli are Hill's means for a dense polycrystal at 0 K. They say how a perfect crystal gives at first, and nothing of when it yields or breaks. Our DFT code, VASP or ABINIT gives the forces and stresses, and our own scripts fit the constants to them. Outside our DFT code they also relax the atoms, and they correct VASP's stress for its cutoff."}, "notes": ["Our DFT code strained the relaxed crystal, in LDA."], "caution": "Some of these results are doubtful; see the notes after them.", "structure": {"cell": {"a": 5.464}, "sites": [["Rb", "4a", 0, 0, 0], ["F", "4b", 0.5, 0.5, 0.5]], "relaxed_in": "LDA", "starting_structure": "a measured one from the Crystallography Open Database"}, "values": {"bulk_modulus_in_GPa": 38, "shear_modulus_in_GPa": 17, "Young's_modulus_in_GPa": 43}, "notes_on_the_results": {"notes": ["Elastic constants in GPa (atoms relaxed under strains of about 1%): C₁₁ = 82.7, C₁₂ = 16.2, C₄₄ = 10.0.", "A polycrystal, by Hill's mean: bulk modulus 38.4 GPa, shear modulus 16.6 GPa, Young's modulus 43.5 GPa, Poisson's ratio 0.31. The crystal is so anisotropic that the mean is only a rough guide, since Reuss's and Voigt's bounds put the shear modulus between 13.9 and 19.3 GPa."]}, "run_times": {"this_calculation": ["Our DFT code, LDA relaxation in a fixed cell for the elastic constants, 2 runs (2 atoms, 432 k-points, 1 step): 1 s each on 4 vCPUs (Intel Xeon)."]}}